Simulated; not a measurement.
{"formula": "ZrIrSn", "space_group": "P-62c", "property": "optical response and colour of a metal", "method": {"name": "r²SCAN", "program": "dft", "known_error": "In our tests on 21 metals, its reflectance near 633 nm missed the measured one by 4 percentage points in the median, but by 19 to 28 in copper, TiN and AuAl₂, and in an earlier test by 38 in VN."}, "notes": ["The spectrum is that of independent particles, without local fields or spin–orbit coupling. The free electrons' damping isn't calculated, but taken as 0.1 eV. The transitions between bands are smeared by 0.1 eV, and their lifetimes, which would smooth peaks and dips, are left out.", "A reflectance is a flat surface's at normal incidence, and the colour is that of its mirror reflection in daylight. They and ε are means over polarisations. The film is free-standing and has that mean ε, and the sunlight is AM1.5G. The sphere is far smaller than the wavelength, and a value for a range is a mean over photon energy. The dip is the lowest clear local minimum from 390 to 750 nm, and its place is only rough.", "The lowest plasmon is taken as the first energy at which ε₁ rises through zero with an ε₂ under 2, or under 5 if that zero is sharp. The strongest peak of energy loss can lie far higher. Over 8 eV ε₁ often grazes zero, so the plasmon can be many eV wide, and another zero could have counted. Its energy hasn't been tested against measurement."], "values": {"unscreened_plasma_energy_of_free_electrons_eV": 1.77, "least_unscreened_plasma_energy_over_polarisations_eV": 1.08, "polarisation_of_plasmon_and_onset": "along c", "lowest_plasmon_eV": 16.82, "interband_onset_eV": null, "reflectance_percent": {"450 nm": 47, "550 nm": 53, "633 nm": 53, "650 nm": 52}, "permittivity_at_633_nm": {"ε1": 16, "ε2": 25}, "dip_in_reflectance": {"wavelength_nm": 440, "reflectance_percent": 46}, "interband_ε2": {"0.5 eV": 24, "0.75 eV": 16, "1 eV": 22, "1.25 eV": 24, "1.5 eV": 19, "2 eV": 25, "3 eV": 18, "5 eV": 12}, "colour_CIELAB": {"L*": 77, "a*": -2, "b*": 5, "C*": 5}, "sunlight_absorbed_by_an_opaque_piece_percent": 49, "daylight_through_a_10_nm_film_percent": 18, "width_of_hyperbolic_range_eV": 0.0, "absorption_of_a_small_sphere_in_water_um2_per_um3": {"400 to 700 nm": 9.6, "700 to 1350 nm": 3.1}, "mean_interband_ε2_from_800_to_2500_nm": 21}, "structure": {"cell": {"a": 7.343, "c": 7.405}, "sites": [["Zr", "6h", 0.0185, 0.4045, 0.25], ["Ir", "2b", 0, 0, 0.25], ["Ir", "4f", "1/3", "2/3", 0.5385], ["Sn", "6g", 0.7299, 0, 0]], "relaxed_in": "r²SCAN", "starting_structure": "a calculated one from the Materials Project"}, "ground_state": {"method": "r²SCAN", "program": "dft", "energy_above_hull_meV_per_atom": 0, "magnetic_order": "none"}, "notes_on_the_results": {"notes": ["The free electrons' plasma energy is 1.77 eV (1.1 across c and 2.7 along c). The plasmon is given for light polarised along c, where the crystal conducts best. That polarisation's ε₁ first rises through zero at 0.33 eV, but with an ε₂ of 34 that is too damped to count as a plasmon. The lowest zero that is sharp, or has little loss, is the plasmon at 16.82 eV.", "Up to 8 eV, the mean ε₂ of the transitions between bands has local peaks of 26 at 0.6 eV, 24 at 1.2 eV, 25 at 2.0 eV and 20 at 3.6 eV. For light polarised along c, the ε₂ of the transitions between bands is already over 1 at 0.3 eV, the lowest energy that is looked at, so no onset is given. A clear window, in which it stays under 1 just above the plasmon, is looked for only where the plasmon lies under 5 eV.", "At 633 nm, depending on the polarisation, it reflects 52% across c and 54% along c, a contrast of 2 points.", "The absorption of a small sphere of it in water has no strong, clear peak between 0.5 and 5 eV, but rises to 42 μm² per μm³ by 5 eV. The sphere's plasmon needs ε₁ near −3.5 and a small ε₂.", "From 0.57 eV to 0.80 eV, ε₁ is negative for one polarisation and positive for another. But to count as hyperbolic it has to be larger in size than ε₂ in both, and no such range is 0.05 eV wide. Within that stretch it comes nearest at 0.68 eV, where ε is 38 + 12i across c and −12 + 33i along c.", "The remaining notes are on the crystal's structure and ground state.", "Spin–orbit coupling takes the ground state's density of states at the Fermi level from 0.42 to 0.33 per eV per atom."]}, "run_times": {"this_property": ["r²SCAN single point with independent-particle optics (18 atoms, 6×6×6 k-mesh, 160 empty bands): 65 min on 4 vCPUs (AMD EPYC)."]}}